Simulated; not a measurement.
{"material": "amorphous SiO₂/largely crystalline HfO₂ with an oxide layer of 75% Cs and 25% Ga", "family": "dipole layers between amorphous silica and largely crystalline hafnia", "design": {"dopant": "Ga", "codopant": "Cs", "share": 75}, "added_cations_1e14_per_cm2": {"Cs": 5.44, "Ga": 1.81}, "method": "Learned potentials made this structure. NEP89 quenched the two films, and PET-MAD relaxed them, and then, with every mass set to 25 u, melted the middle of the stack at 5000 K, held it at 3200 K for 4.5 ps, cooled it to 1400 K in 9 ps and then to 100 K, and relaxed it. r²SCAN at 500 eV (PAW, Γ point, dipole correction) then relaxed it for up to 12 steps, towards 0.12 eV/Å. Atoms tagged 0 stayed where the potentials put them, and those tagged 2 moved as one body. The undoped stacks' and crystalline oxides' values were calculated beforehand in the DFT code, with the same PAW files. A threshold shift is the vacuum step of a blank, which is the same stack with a layer of HfO₂, less this stack's.", "check_against_measurements": "This method missed its check: for six elements, differences between mean shifts were 0.32 V off, where 0.25 was allowed and predicting no change gives 0.44. That supports a large change's direction, and not its size. The other quantities are unchecked. No measured shift was compared for Cs. No measured shift was compared for Ga.", "limits": "There is no silicon channel, gate metal or fixed charge, and the layer was put at the interface by hand. The potentials have no explicit long-range electrostatics. PET-MAD's energies favour large dipoles more than r²SCAN's do, so it probably exaggerates differences between layers. The slab's free faces can set its gap. The melt's height is fixed by an assumed volume for each oxide, which the added thickness mostly repeats.", "note": "This is one small glass. Its step scatters from glass to glass by 0.6 to 1.2 V, depending on the layer, so only the mean of many is a prediction. A state's shares are as the DFT code divides it among the atoms, and another division would give other shares.", "zero_of_the_shifts": "The blank only adds HfO₂ to HfO₂, which should shift nothing, yet its vacuum step lies 0.26 ± 0.05 V from that of the stack with no layer, for an unknown cause. So the zero of these shifts is unsure by about that much, and those from the blank were mostly more negative than the measured ones.", "threshold_shift_of_all_cells_V": {"mean": -1.679, "standard_error": 0.126, "cells": 123, "mean_from_the_stack_with_no_layer": -1.419}, "r2SCAN": {"vacuum_step_hafnia_less_silica_eV": 0.658, "slab_gap_eV": 3.077, "highest_filled_state_shares": {"O": 0.89, "Si": 0.0, "Hf": 0.0, "Cs": 0.08, "Ga": 0.03}, "lowest_empty_state_shares": {"O": 0.64, "Si": 0.14, "Hf": 0.02, "Cs": 0.17, "Ga": 0.03}, "threshold_shift_V": -2.046, "largest_force_left_eV_per_angstrom": 0.086, "dopants": {"Cs": {"effective_coordination_number": 4.45, "oxygen_bond_angstrom": 2.995, "share_of_its_oxygens_on_Si": 0.53, "share_of_its_oxygens_on_Hf": 0.37}, "Ga": {"effective_coordination_number": 3.89, "oxygen_bond_angstrom": 1.869, "share_of_its_oxygens_on_Si": 0.0, "share_of_its_oxygens_on_Hf": 0.71}}, "Si_O_Si_bridges": 47, "oxygens_on_one_Si": 2, "O_O_bonds": 0}, "structure_from_the_learned_potentials": {"cell_angstrom": [10.5, 10.5, 30.0], "elements": "O O O Si O O Si Si O O O O O O Si O O Si Si O O O Si O O Si Si Si Si O O O Si Si O O O O O O O O O Si O Si O O O O O O Si Si Si O Si O Si O Si O O Si O Si Si O O O O O O O Hf O O O Hf O O O Hf O O O O Hf Hf Hf O Hf Hf Hf O Hf Hf O Hf O Hf Hf O O O Hf Hf O O O O O Hf O O O Hf O O O Hf Hf O Hf O Hf Hf O O O O O O O O O Hf O O O O O O O Cs Ga O Cs Cs O Ga O Cs O O O Cs Cs", "tags": "00101011101100111000011000001111010101111000110011001100011111110000110021212221121112122211212111211121221221111212221222212111111222112222121211111111111111", "positions_angstrom": [[1.993, 1.491, 8.864], [4.124, 2.274, 7.467], [1.931, 9.269, 12.281], [9.264, 4.665, 5.943], [8.622, 8.783, 9.905], [5.684, 2.677, 5.436], [4.753, 10.029, 9.51], [3.746, 4.089, 11.134], [8.23, 0.77, 10.377], [8.797, 4.752, 7.498], [7.388, 8.257, 12.156], [0.925, 5.744, 9.698], [2.145, 7.383, 7.928], [10.11, 0.345, 8.62], [6.448, 5.354, 10.506], [9.944, 8.877, 12.417], [3.506, 3.644, 9.627], [0.971, 0.713, 7.857], [4.201, 2.12, 5.862], [4.209, 0.537, 5.5], [8.827, 8.846, 5.953], [4.057, 2.786, 12.035], [8.714, 10.257, 9.198], [0.707, 1.694, 6.574], [6.186, 9.282, 5.932], [2.077, 8.446, 6.695], [9.853, 7.606, 6.263], [4.667, 9.713, 6.32], [4.794, 1.397, 11.646], [4.302, 8.071, 12.752], [7.621, 4.866, 11.549], [6.565, 4.524, 9.128], [0.854, 7.152, 8.892], [8.882, 3.849, 11.295], [7.365, 2.613, 7.567], [5.013, 5.107, 11.212], [4.688, 10.034, 7.909], [3.608, 9.225, 10.318], [0.928, 6.79, 12.168], [0.78, 8.294, 10.064], [4.109, 0.202, 12.471], [10.065, 7.369, 7.889], [2.804, 2.816, 5.289], [7.881, 3.848, 8.484], [4.727, 1.08, 10.053], [7.882, 1.196, 11.894], [1.689, 9.894, 7.299], [1.978, 3.761, 7.566], [10.282, 4.505, 11.727], [6.69, 6.875, 10.089], [3.549, 8.567, 6.019], [7.71, 10.076, 7.956], [3.556, 9.198, 11.988], [1.021, 5.44, 11.292], [2.926, 2.761, 8.434], [8.186, 3.61, 5.27], [1.425, 3.113, 6.18], [6.134, 9.417, 10.089], [8.483, 8.977, 13.143], [8.207, 0.111, 13.039], [7.201, 8.322, 10.554], [8.742, 2.538, 12.231], [6.335, 1.606, 12.077], [0.762, 8.343, 11.685], [9.304, 6.249, 5.526], [7.235, 2.443, 5.944], [7.643, 9.903, 6.345], [7.726, 0.898, 5.654], [8.85, 3.446, 9.729], [2.412, 4.756, 11.726], [0.268, 4.088, 5.61], [0.856, 7.983, 5.711], [8.404, 4.841, 24.678], [9.518, 8.388, 21.01], [1.86, 3.088, 24.302], [7.013, 1.352, 20.89], [8.402, 1.341, 24.673], [0.388, 10.089, 22.916], [9.775, 8.338, 23.203], [4.273, 1.297, 21.086], [2.929, 0.313, 16.174], [0.386, 3.09, 22.914], [5.58, 8.377, 19.432], [9.566, 10.159, 19.045], [9.474, 4.838, 20.964], [3.111, 10.096, 22.718], [4.309, 8.516, 21.073], [1.86, 10.089, 24.304], [1.861, 6.587, 24.297], [7.111, 6.588, 24.305], [6.82, 6.682, 18.946], [2.844, 3.085, 20.606], [4.527, 8.341, 23.2], [2.912, 10.104, 20.606], [3.155, 8.341, 24.67], [8.158, 10.07, 20.581], [8.235, 6.593, 20.499], [7.015, 8.352, 20.845], [7.107, 3.088, 24.302], [2.048, 6.037, 18.604], [8.146, 3.153, 20.579], [0.338, 4.744, 18.934], [0.712, 1.34, 24.73], [0.127, 4.577, 17.063], [3.155, 4.838, 24.668], [9.774, 1.339, 23.202], [0.311, 1.373, 19.54], [5.963, 8.342, 24.73], [5.636, 3.088, 22.912], [4.225, 10.194, 19.046], [9.514, 1.318, 21.093], [1.726, 1.331, 20.996], [5.567, 1.344, 19.513], [3.113, 6.59, 22.714], [4.079, 8.194, 17.32], [5.639, 6.59, 22.915], [4.522, 1.338, 23.202], [0.714, 4.842, 24.728], [9.764, 6.664, 19.04], [8.362, 10.089, 22.719], [7.11, 10.089, 24.302], [9.772, 4.839, 23.203], [8.405, 8.339, 24.676], [5.5, 4.78, 19.308], [0.714, 8.336, 24.728], [2.778, 6.44, 20.647], [0.281, 8.474, 19.091], [4.256, 2.992, 19.136], [4.815, 5.143, 17.313], [1.624, 10.34, 18.962], [6.994, 4.867, 20.721], [8.361, 6.589, 22.72], [0.389, 6.588, 22.908], [5.962, 4.839, 24.727], [6.721, 10.126, 19.009], [1.682, 4.794, 20.8], [4.526, 4.839, 23.198], [5.961, 1.338, 24.728], [3.108, 3.084, 22.715], [3.153, 1.34, 24.678], [4.247, 4.744, 21.038], [8.358, 3.092, 22.718], [1.788, 8.241, 20.448], [5.641, 10.09, 22.909], [5.839, 6.377, 14.157], [3.612, 6.472, 17.684], [8.395, 8.425, 14.597], [5.522, 10.044, 15.212], [8.0, 3.983, 16.557], [6.725, 3.035, 18.959], [2.721, 9.567, 17.402], [1.521, 2.944, 19.007], [0.367, 0.171, 15.045], [4.382, 6.624, 19.45], [9.484, 2.968, 19.068], [1.131, 8.488, 17.299], [2.808, 3.113, 16.399], [0.264, 6.694, 15.253]]}, "structure_after_r2SCAN": {"cell_angstrom": [10.5, 10.5, 30.0], "elements": "O O O Si O O Si Si O O O O O O Si O O Si Si O O O Si O O Si Si Si Si O O O Si Si O O O O O O O O O Si O Si O O O O O O Si Si Si O Si O Si O Si O O Si O Si Si O O O O O O O Hf O O O Hf O O O Hf O O O O Hf Hf Hf O Hf Hf Hf O Hf Hf O Hf O Hf Hf O O O Hf Hf O O O O O Hf O O O Hf O O O Hf Hf O Hf O Hf Hf O O O O O O O O O Hf O O O O O O O Cs Ga O Cs Cs O Ga O Cs O O O Cs Cs", "tags": "00101011101100111000011000001111010101111000110011001100011111110000110021212221121112122211212111211121221221111212221222212111111222112222121211111111111111", "positions_angstrom": [[1.993, 1.491, 8.864], [4.124, 2.274, 7.467], [2.03, 9.185, 12.282], [9.264, 4.665, 5.943], [8.63, 8.767, 9.877], [5.684, 2.677, 5.436], [4.776, 10.023, 9.514], [3.75, 4.072, 11.144], [8.246, 0.769, 10.376], [8.797, 4.752, 7.498], [7.479, 8.306, 12.164], [0.916, 5.745, 9.69], [2.145, 7.383, 7.928], [10.11, 0.345, 8.62], [6.452, 5.372, 10.518], [10.017, 9.012, 12.337], [3.497, 3.636, 9.63], [0.971, 0.713, 7.857], [4.201, 2.12, 5.862], [4.209, 0.537, 5.5], [8.827, 8.846, 5.953], [4.017, 2.748, 12.031], [8.716, 10.251, 9.202], [0.707, 1.694, 6.574], [6.186, 9.282, 5.932], [2.077, 8.446, 6.695], [9.853, 7.606, 6.263], [4.667, 9.713, 6.32], [4.79, 1.376, 11.642], [4.433, 7.989, 12.697], [7.652, 4.896, 11.53], [6.586, 4.56, 9.122], [0.854, 7.152, 8.892], [8.89, 3.86, 11.28], [7.365, 2.613, 7.567], [5.029, 5.063, 11.207], [4.688, 10.034, 7.909], [3.658, 9.178, 10.306], [0.872, 6.795, 12.146], [0.813, 8.307, 10.043], [4.167, 0.145, 12.454], [10.065, 7.369, 7.889], [2.804, 2.816, 5.289], [7.881, 3.848, 8.484], [4.709, 1.074, 10.044], [7.883, 1.218, 11.883], [1.689, 9.894, 7.299], [1.978, 3.761, 7.566], [10.306, 4.478, 11.707], [6.664, 6.904, 10.127], [3.549, 8.567, 6.019], [7.71, 10.076, 7.956], [3.654, 9.12, 11.985], [1.023, 5.444, 11.287], [2.926, 2.761, 8.434], [8.186, 3.61, 5.27], [1.425, 3.113, 6.18], [6.172, 9.452, 10.099], [8.585, 9.045, 13.126], [8.233, 0.163, 13.038], [7.219, 8.338, 10.58], [8.728, 2.564, 12.224], [6.334, 1.631, 12.041], [0.806, 8.355, 11.667], [9.304, 6.249, 5.526], [7.235, 2.443, 5.944], [7.643, 9.903, 6.345], [7.726, 0.898, 5.654], [8.853, 3.437, 9.717], [2.423, 4.778, 11.715], [0.268, 4.088, 5.61], [0.856, 7.983, 5.711], [8.891, 4.888, 24.493], [10.003, 8.446, 20.816], [2.347, 3.136, 24.117], [7.477, 1.409, 20.699], [8.889, 1.389, 24.489], [0.875, 10.137, 22.732], [10.262, 8.386, 23.019], [4.755, 1.325, 20.884], [3.26, 0.386, 16.033], [0.873, 3.138, 22.73], [6.088, 8.42, 19.298], [10.037, 10.217, 18.871], [9.948, 4.875, 20.749], [3.598, 10.144, 22.534], [4.8, 8.561, 20.904], [2.348, 10.137, 24.12], [2.348, 6.635, 24.113], [7.598, 6.636, 24.121], [7.285, 6.748, 18.774], [3.319, 3.128, 20.422], [5.014, 8.388, 23.016], [3.406, 10.13, 20.43], [3.642, 8.389, 24.486], [8.641, 10.134, 20.408], [8.707, 6.634, 20.313], [7.504, 8.403, 20.691], [7.594, 3.136, 24.118], [2.492, 6.029, 18.42], [8.604, 3.195, 20.397], [0.774, 4.763, 18.79], [1.199, 1.388, 24.546], [0.503, 4.537, 16.918], [3.642, 4.886, 24.484], [10.261, 1.387, 23.018], [0.802, 1.403, 19.39], [6.45, 8.39, 24.546], [6.124, 3.136, 22.728], [4.702, 10.178, 18.833], [9.985, 1.355, 20.92], [2.216, 1.371, 20.826], [6.038, 1.385, 19.325], [3.6, 6.638, 22.53], [4.407, 8.198, 16.946], [6.126, 6.638, 22.731], [5.009, 1.386, 23.018], [1.201, 4.889, 24.543], [10.229, 6.71, 18.861], [8.849, 10.137, 22.535], [7.597, 10.137, 24.118], [10.26, 4.887, 23.018], [8.892, 8.387, 24.491], [5.971, 4.828, 19.089], [1.201, 8.384, 24.544], [3.256, 6.462, 20.471], [0.735, 8.518, 18.955], [4.728, 3.03, 18.946], [5.249, 5.192, 17.126], [2.099, 10.357, 18.811], [7.461, 4.914, 20.515], [8.848, 6.637, 22.535], [0.876, 6.636, 22.724], [6.449, 4.887, 24.543], [7.209, 10.172, 18.833], [2.146, 4.83, 20.635], [5.013, 4.886, 23.014], [6.448, 1.386, 24.544], [3.595, 3.132, 22.531], [3.64, 1.388, 24.494], [4.723, 4.814, 20.821], [8.846, 3.14, 22.534], [2.275, 8.265, 20.269], [6.128, 10.138, 22.725], [6.112, 6.502, 14.442], [4.025, 6.516, 17.496], [8.555, 8.499, 14.577], [5.824, 10.19, 15.205], [8.694, 3.225, 16.306], [7.198, 3.079, 18.747], [3.109, 9.58, 17.217], [1.99, 2.984, 18.836], [0.788, 0.129, 14.897], [4.828, 6.716, 19.219], [9.952, 2.967, 18.907], [1.504, 8.545, 17.114], [3.212, 3.198, 16.218], [0.352, 6.739, 15.325]]}, "run_times": ["melt and quench of 2 cells with the learned potential PET-MAD, 64 runs (158 atoms): 3,193 to 6,081 s each on 4 vCPUs (AMD EPYC).", "r²SCAN relaxation, 125 runs (158 atoms): 126 to 1,366 s each on 16 vCPUs (AMD EPYC, Intel Xeon).", "HSE06 single point, 4 runs (158 atoms): 643 to 978 s each on 16 vCPUs (AMD EPYC, Intel Xeon)."]}